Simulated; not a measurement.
{"material": "amorphous In₅₀Zn₅₀ oxide", "family": "amorphous oxide semiconductors", "design": {"base": "Zn", "second": "In", "second_percent": 50, "third": null, "third_percent": 0, "fourth": null, "fourth_percent": 0}, "nominal_atomic_percent": {"In": 22.22, "O": 55.56, "Zn": 22.22}, "method": "One cell of this glass, which learned potentials quenched from the melt and DFT then relaxed. One cell's values scatter about the glass's. Springs kept the hot anions from pairing. So fast a quench leaves more disorder than a real glass has, and the composition may really crystallise or unmix. VASP then calculated the cells in r²SCAN+rVV10 at one k-point, without spin. A cell counts as relaxed if no force is over 0.15 eV/Å. A learned potential proposes how the ions follow a strain or a field, and directions in which it slides are pinned. That can leave one cell's modulus a fifth too high. The moduli are Voigt's averages, an upper bound. Neighbours are counted within 1.32 times the cation's usual distance to its three nearest anions, and their means are over the cations. The mean bond length averages each kind of bond's median. The formation energy is from the elements' crystals and molecules, whose runs had their own cutoff and k-meshes, with no correction. The electrons' responses are plain r²SCAN's. ε∞ is from our DFT code, by perturbation theory on a 3×3×3 mesh, with the cells as VASP had relaxed them. The ions' part of κ is VASP's, with Born charges from a finite field at one k-point. The spectrum is VASP's, of independent electrons on a 3×3×3 mesh, with the empty bands raised by HSE06's shift. Tauc's line is fitted where α is 30,000 to 200,000 per cm, and no gap is given where it ends well below the cells' lowest transitions. The index is at 633 nm, from our DFT code's ε∞, with that spectrum's dispersion.", "check_against_measurements": {"summary": "Against measurements on dense films and bulk glasses of oxides and oxynitrides, this method's mean error, and its root-mean-square error in a change, were: density 1% low and 5% (45 cases); Young's modulus 18% low and 21% (29 cases); index 1% high and 3% (34 cases); dielectric constant κ 3% low and 37% (76 cases); Tauc gap 13% low and 23% (31 cases, and 1 with no value). Over amorphous materials of all sorts, they were 1% high and 2% for 50 bond lengths, and 1% high and 13% for 53 coordination numbers. No formation energy or thermal conductivity was compared. Those cases had ε∞ from VASP's finite field at one k-point, so the index and κ with our DFT code's ε∞ haven't been compared with measurements.", "properties": {"density": {"bar": "met", "least_change_taken_as_resolved": "12%"}, "Young's modulus": {"bar": "missed, with an error in a change of 21% (23% among films), against a bar of 11% and 64% for predicting no change", "least_change_taken_as_resolved": "26%"}, "refractive index": {"bar": "missed, with an error in a change of 4.1% among films, against a bar of 3.5% and 19% for predicting no change", "least_change_taken_as_resolved": "7%"}, "dielectric constant κ": {"bar": "missed, with an error in a change of 37% (45% among films), against a bar of 15% and 90% for predicting no change", "least_change_taken_as_resolved": "57%"}, "mean bond length": {"bar": "missed, with an error in a change of 2.7% among films, against a bar of 2% and 22% for predicting no change", "least_change_taken_as_resolved": "4%"}, "mean coordination number": {"bar": "missed, with an error in a change of 13% (15% among films), against a bar of 10% and 69% for predicting no change", "least_change_taken_as_resolved": "17%"}}}, "atoms_in_the_cell": {"In": 22, "O": 55, "Zn": 22}, "density_g_per_cm3": 6.337, "youngs_modulus_gpa": 96.145, "mean_coordination": 4.773, "mean_bond_length_angstrom": 2.08, "formation_energy_ev_per_atom": -1.673, "static_dielectric_constant": 14.573, "refractive_index": 2.227, "bulk_modulus_gpa": 96.721, "shear_modulus_gpa": 36.027, "electronic_dielectric_constant": 4.533, "hse06_gap_between_levels_at_gamma_ev": 2.132, "failures": [], "structure_from_the_learned_potential": {"cubic_cell_side_angstrom": 10.871, "positions_angstrom": {"In": [[6.41, 6.578, 6.75], [4.271, 3.837, 6.406], [1.695, 3.552, 9.023], [0.972, 8.674, 6.523], [6.43, 9.328, 4.316], [4.199, 9.011, 6.725], [10.125, 0.911, 1.373], [5.264, 6.032, 3.763], [7.191, 1.805, 2.314], [7.953, 9.233, 1.213], [2.322, 9.656, 1.078], [8.671, 5.891, 2.128], [9.806, 5.401, 7.218], [10.341, 3.905, 3.934], [9.999, 2.134, 6.935], [9.411, 3.396, 10.266], [4.599, 1.095, 4.84], [7.497, 3.499, 5.239], [9.411, 10.662, 4.734], [5.848, 9.189, 9.596], [3.762, 6.135, 8.751], [4.433, 1.406, 8.74]], "O": [[10.828, 3.884, 5.985], [10.201, 4.824, 1.038], [6.732, 5.46, 5.083], [5.584, 2.875, 5.071], [8.205, 8.913, 5.384], [8.631, 0.049, 2.768], [0.178, 2.367, 2.733], [9.88, 7.28, 10.158], [5.598, 10.472, 5.954], [5.243, 7.759, 5.22], [9.103, 7.937, 2.383], [3.647, 5.05, 4.841], [6.087, 8.721, 2.353], [1.385, 7.875, 1.699], [6.617, 5.757, 1.992], [0.738, 10.549, 2.273], [1.302, 10.041, 10.07], [2.113, 5.434, 10.172], [2.516, 10.004, 5.975], [4.876, 5.716, 10.534], [2.769, 3.652, 1.718], [2.606, 7.847, 7.835], [8.351, 3.188, 3.416], [2.76, 1.894, 4.333], [3.411, 2.671, 9.925], [1.282, 5.064, 3.75], [3.75, 1.837, 6.825], [9.39, 1.621, 8.893], [8.448, 1.99, 0.623], [7.423, 10.013, 8.395], [5.446, 4.909, 7.754], [8.277, 6.872, 7.685], [1.089, 1.823, 7.912], [4.259, 10.249, 8.587], [5.267, 7.692, 8.105], [6.998, 7.817, 10.722], [0.174, 0.957, 5.363], [10.79, 8.974, 4.614], [9.411, 10.266, 0.007], [10.635, 4.567, 8.959], [5.656, 2.835, 1.34], [9.299, 5.707, 4.1], [7.687, 4.665, 10.022], [10.409, 9.456, 7.794], [4.002, 8.653, 0.002], [2.611, 4.749, 7.451], [3.892, 6.465, 2.274], [0.428, 2.312, 10.751], [3.533, 0.383, 1.511], [6.541, 10.628, 0.22], [5.904, 0.408, 3.34], [6.44, 1.845, 8.533], [0.237, 6.708, 6.217], [8.303, 1.271, 5.87], [8.338, 3.851, 7.112]], "Zn": [[1.97, 1.003, 6.355], [6.992, 0.544, 7.105], [6.884, 3.732, 8.473], [8.618, 8.855, 7.421], [7.949, 0.62, 9.866], [2.016, 6.491, 2.771], [9.561, 7.457, 4.734], [8.124, 6.602, 9.73], [10.445, 9.03, 9.74], [0.341, 0.778, 9.392], [0.319, 6.018, 10.475], [0.897, 3.541, 1.335], [5.331, 7.28, 0.972], [2.799, 9.101, 9.3], [3.407, 5.186, 0.765], [2.825, 3.72, 3.643], [1.264, 0.96, 3.629], [10.836, 8.75, 2.642], [5.203, 10.387, 1.642], [6.198, 4.458, 0.496], [3.868, 2.194, 0.942], [1.598, 5.304, 5.779]]}}, "structure_relaxed_by_dft": {"cubic_cell_side_angstrom": 10.828, "positions_angstrom": {"In": [[6.405, 6.578, 6.718], [4.265, 3.842, 6.377], [1.691, 3.549, 9.003], [0.982, 8.662, 6.468], [6.422, 9.304, 4.295], [4.195, 8.997, 6.689], [10.1, 0.89, 1.357], [5.207, 6.05, 3.747], [7.159, 1.771, 2.286], [7.917, 9.18, 1.22], [2.292, 9.57, 1.072], [8.6, 5.802, 2.174], [9.792, 5.393, 7.194], [10.316, 3.846, 3.932], [9.967, 2.134, 6.907], [9.388, 3.387, 10.235], [4.588, 1.095, 4.829], [7.465, 3.517, 5.182], [9.384, 10.612, 4.717], [5.818, 9.163, 9.566], [3.749, 6.133, 8.725], [4.428, 1.419, 8.723]], "O": [[10.826, 3.867, 5.974], [10.156, 4.801, 1.058], [6.682, 5.462, 5.046], [5.546, 2.9, 4.984], [8.177, 8.875, 5.378], [8.592, 0.025, 2.756], [0.184, 2.316, 2.719], [9.845, 7.254, 10.086], [5.602, 10.445, 5.939], [5.214, 7.756, 5.193], [9.017, 7.857, 2.421], [3.6, 5.07, 4.836], [6.053, 8.66, 2.351], [1.299, 7.777, 1.583], [6.552, 5.702, 2.007], [0.727, 10.455, 2.264], [1.292, 10.003, 10.037], [2.115, 5.43, 10.153], [2.532, 9.988, 5.888], [4.876, 5.69, 10.478], [2.776, 3.634, 1.73], [2.593, 7.827, 7.774], [8.316, 3.196, 3.351], [2.743, 1.886, 4.34], [3.389, 2.653, 9.916], [1.25, 5.023, 3.715], [3.775, 1.846, 6.806], [9.36, 1.62, 8.851], [8.423, 1.973, 0.614], [7.394, 9.982, 8.38], [5.442, 4.911, 7.718], [8.265, 6.859, 7.646], [1.107, 1.822, 7.882], [4.245, 10.224, 8.546], [5.257, 7.678, 8.073], [6.975, 7.792, 10.679], [0.175, 0.954, 5.336], [10.756, 8.924, 4.582], [9.369, 10.207, 0.017], [10.6, 4.552, 8.931], [5.626, 2.786, 1.312], [9.245, 5.637, 4.146], [7.668, 4.643, 10.001], [10.388, 9.484, 7.739], [3.975, 8.624, 10.823], [2.621, 4.737, 7.448], [3.835, 6.476, 2.265], [0.44, 2.299, 10.709], [3.465, 0.353, 1.584], [6.5, 10.595, 0.243], [5.874, 0.399, 3.323], [6.438, 1.845, 8.526], [0.261, 6.694, 6.2], [8.271, 1.283, 5.821], [8.314, 3.857, 7.059]], "Zn": [[1.976, 1.032, 6.316], [6.984, 0.561, 7.08], [6.871, 3.737, 8.433], [8.596, 8.839, 7.406], [7.904, 0.64, 9.829], [1.953, 6.444, 2.717], [9.51, 7.41, 4.719], [8.087, 6.572, 9.687], [10.397, 9.0, 9.68], [0.341, 0.763, 9.336], [0.339, 6.034, 10.503], [0.906, 3.524, 1.345], [5.315, 7.239, 0.963], [2.774, 9.087, 9.231], [3.416, 5.157, 0.77], [2.809, 3.705, 3.648], [1.291, 0.907, 3.604], [10.758, 8.669, 2.608], [5.149, 10.324, 1.646], [6.167, 4.416, 0.487], [3.828, 2.144, 0.967], [1.616, 5.297, 5.757]]}}, "run_times": ["r²SCAN response to a field in our DFT code, 4 runs (99 atoms): 29 to 34 s each on one H100."]}